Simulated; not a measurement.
{"formula": "C", "space_group": "Fd-3m", "property": "point defect", "of": {"defect": "interstitial Mn"}, "method": {"name": "r²SCAN supercell at one k-point, searched from several starting structures in PBEsol, corrected for its size, and set against HSE06's band edges, with the energies of the states that are stable or nearly so from a larger supercell of 280 atoms", "program": "VASP 6.6.1, with our DFT code for the band edges and the permittivity, and pydefect 0.10.1 for the correction", "known_error": "Twenty-nine levels of Ti to Cu, nearly all in tetrahedral semiconductors, were 0.2 eV from measured ones on average, but both in gaps of over 3.5 eV were 0.8 too high; formation energies were 0.5 eV off for Schottky and Frenkel pairs, nearly all in halides, and a like calculation of neutral oxygen vacancies was 0.8 eV off; those tests had no larger supercell."}, "notes": ["The remaining notes are on the crystal's structure and ground state.", "A real form can lie above another if it is made at high pressure or temperature. DFT can also misrank two forms, as r²SCAN puts rutile above anatase, and hcp Co above bcc.", "The gap in r²SCAN is typically 20 to 30% too narrow, by our tests."], "caution": "Some of these results are doubtful; see the notes after them.", "values": {"host_band_gap_eV": 5.3, "stable_charges": [1, 0, -1, -2], "transition_levels": [{"charges": "+1/0", "above_valence_band_eV": 1.92, "below_conduction_band_eV": 3.38}, {"charges": "0/-1", "above_valence_band_eV": 3.5, "below_conduction_band_eV": 1.81}, {"charges": "-1/-2", "above_valence_band_eV": 5.14, "below_conduction_band_eV": 0.16}], "formation_energy_with_fermi_level_at_valence_band_top_eV": {"+2": 13.8, "+1": 13.29, "0": 15.21, "-1": 18.71, "-2": 23.85}, "formation_energy_with_fermi_level_in_mid_gap_eV": 15.21, "growth_for_these_energies": {"favours_the_defect": "most", "chemical_potentials_from_elements_at_0_K_eV": {"Mn": -0.12}, "in_equilibrium_with": ["the phases into which the crystal would decompose, in its place", "elemental C", "solid Mn₂C (structure by analogy)"]}, "unpaired_electrons": {"+1": 0, "0": 1, "-1": 2, "-2": 1}, "capture_of_a_carrier": {"charge_before": 1, "captures": "electron", "zero_phonon_line_eV": 3.38, "relaxation_energy_eV": 0.4, "mean_phonon_energy_meV": 52, "huang_rhys_factor": 7.7, "classical_barrier_to_nonradiative_capture_eV": 5.56, "emission_peak_if_radiative_eV": 2.98, "emission_width_at_300_K_eV": 0.39}}, "structure": {"origin_choice": 2, "cell": {"a": 3.56}, "sites": [["C", "8a", 0.125, 0.125, 0.125]], "relaxed_in": "r²SCAN", "starting_structure": "a measured one from the Crystallography Open Database"}, "ground_state": {"method": "r²SCAN", "program": "our DFT code", "energy_above_hull_meV_per_atom": 113, "magnetic_order": "none"}, "notes_on_the_results": {"notes": ["Charges from +3 to −3 were calculated, in a supercell of 128 atoms whose images lie 10.1 Å apart. There, at one mean-value k-point, away from Γ, VASP relaxed 20 defect structures with PBEsol, and then, with r²SCAN, the best at each charge that the defect held. A relaxation stops, often at its first step in the second functional, once it is predicted to gain under 4 meV more in the first or 8 meV in the second, and that gain is counted. One that runs out of steps may have up to 50 meV left. The size correction (after Kumagai and Oba) uses a static permittivity of 5.8.", "Aligned by the mean electrostatic potential, HSE06's valence-band top lies 0.60 eV below r²SCAN's, and its conduction-band bottom 0.38 eV above r²SCAN's, whose gap is 4.32 eV with the supercell's settings. Unless it is said below, a deep level stays put while those edges move, so its depth changes by that edge's shift.", "With r²SCAN, VASP also relaxed the states that are stable or nearly so in a larger supercell, of 280 atoms whose images lie 12.8 Å apart, and corrected them likewise. That changed their energies by −0.16 eV at +1, −0.23 eV at 0, −0.47 eV at −1 and −0.56 eV at −2. The results include those changes, while the structures, the relaxation that follows a capture and any other state's energy are the first cell's. Counting from the valence-band top, the first cell alone gave (+1/0) at 1.99 eV; (0/−1) at 3.74 eV; (−1/−2) at 5.23 eV. A still larger cell might move (0/−1) and the formation energy by up to as much again, either way.", "At a charge of +1, it has 10 C at 1.74 to 1.98 Å. At a charge of 0, with one unpaired electron and 60% of the atoms' spin on one Mn, it has 10 C at 1.74 to 2.04 Å. At a charge of −1, with two unpaired electrons and 59% of the atoms' spin on one Mn, it has 10 C at 1.72 to 2.04 Å. At a charge of −2, with one unpaired electron and 57% of the atoms' spin on one Mn, it has 10 C at 1.71 to 2.05 Å.", "These energies put the crystal 113 meV per atom above its competing phases of other formulas, so it is taken as level with them, which narrows the chemical potentials' range or fixes them. From its element at 0 K, whatever else that would form, it costs 0.12 eV less.", "At a charge of +1 the defect can capture an electron from the conduction-band bottom, which frees 3.38 eV. The atoms then move, by 2.0 amu^½ Å in mass-weighted distance, and give 0.40 eV to phonons, so the emission peaks at 2.98 eV. By the forces that set off that motion, the phonons' mean energy is 52 meV, and so the Huang–Rhys factor is 7.7. That makes the band 0.34 eV wide at half its height in the cold, and 0.39 eV at 300 K. The two states' parabolas cross 5.6 eV up, which is the classical barrier to capture without light. Any error in HSE06's gap passes into these energies. Stiff modes rule the phonons' mean energy, so the Huang–Rhys factor is a lower bound. This isn't the light of a transition within Mn's own d or f shells, which wasn't calculated. In our tests in GaN, this method's emission peaks were 0.15 to 0.9 eV too low.", "Where Mn has a partly filled d or f shell, its levels are less sure, since r²SCAN misplaces such a shell. That near the conduction-band bottom, and at so high a charge, (−1/−2) may not lie in the gap at all, given the error of the correction for the cell's size.", "With the Fermi level at the valence-band top, the formation energy is 14.49 eV at a charge of +3 and 31.47 eV at −3. By these runs those charges are never stable, and in a larger cell the defect may not keep them.", "No growth is in equilibrium with so unstable a crystal. Its own atoms' chemical potentials are on average 0.11 eV higher than those that are used, and one element's may be many times that, which would shift the formation energies, but not the levels.", "The size correction reaches 1.8 eV in the first supercell, so the energy at a charge of +2 is less sure. The level (−1/−2) lies inside r²SCAN's own conduction band, and would leave the gap if it moved with that edge to HSE06's. Only its likeliest places were calculated, so a lower one may have been missed. Only the nearest neighbours are listed, so longer bonds may be left out. HSE06 often makes so wide a gap too narrow, by a few tenths of an eV or, in the widest, by over 2 eV, so levels may lie further from one edge or both than is given, and one just inside the true gap may be missed. The edges' error also passes into the formation energies of charged states, and of those with a shallow or localised carrier.", "The functionals r²SCAN, HSE06 and DD-RSH-CAM agree that this defect can turn positive (a donor level) or negative (an acceptor level), but not on its charges: in r²SCAN it is stable at a charge of +1, 0, −1 and −2; in HSE06 and DD-RSH-CAM at +1, 0 and −1. A level counts here however deep it is, and needn't dope the crystal. Of the levels that can be compared, (0/−1) differs most: r²SCAN, HSE06 and DD-RSH-CAM put it 66%, 65% and 62% of the way up their gaps, and differ by 4% of the gap. These results aren't independent: each hybrid starts from r²SCAN's structures and spins and tries no other charge, and r²SCAN takes HSE06's band edges.", "Across a series of dopants between the atoms in this crystal, r²SCAN, HSE06 and DD-RSH-CAM mostly agree on the trend of the levels that all three give as values. Among 16 dopants, 144 pairs of those levels have the same charges and lie at least 5% of the gap apart in some functional, and all three put 138 of these pairs in the same order. That leaves out any level that one of them doesn't settle, on which they may agree less. On whether a dopant can turn positive, negative, both or neither anywhere in the gap, they agree for 16 of the 16 whose stable charges all three give.", "The remaining notes are on the crystal's structure and ground state.", "Another structure of this formula, a measured one (COD 1200018) in space group R-3m, whose strongest bonds, judged by their lengths, form layers, lies 113 meV per atom below the crystal."]}, "run_times": {"this_property": ["Our DFT code, r²SCAN single point (2 atoms, 9×9×9 k-mesh): 3 s on 4 vCPUs (AMD EPYC).", "Our DFT code, HSE06 single point with band energies (2 atoms, 432 k-points, bands at 2 k-points): 3 s on 16 vCPUs (Intel Xeon).", "Our DFT code, r²SCAN single point with band energies (2 atoms, 12×12×12 k-mesh, bands at 4 k-points): 2 s on 4 vCPUs (AMD EPYC).", "Our DFT code, r²SCAN DFPT Γ-point phonons, permittivity and Born charges with their ground state (2 atoms, 9×9×9 k-mesh, further k-points of its own for the field's response): 4 s on 4 vCPUs (AMD EPYC).", "pydefect, finite-size charge corrections, 31 runs: 2 to 3 s each on 4 vCPUs, summing to 73 s.", "Its runs, timed or not, include those on the perfect crystal, and any on an element, but not those behind its hull of competing phases."]}}